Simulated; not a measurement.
{"formula": "Sr8RhAg2", "space_group": "C2/m", "property": "Bader charges", "method": {"name": "r²SCAN+rVV10, with Bader's analysis of the density", "program": "our DFT code", "known_error": "In our tests on over 100 crystals, our DFT code's and VASP's mean charges of an element differed by 0.01 e in the median, and by about 0.3 e at most, in perchlorates, where our DFT code's match a calculation with all the electrons."}, "notes": ["Sites are numbered by element in the order of the structure's list, and are given only where an element's atoms differ by 0.05 e or more.", "A Bader charge is not an oxidation state: in a salt it's usually smaller, and in an alloy it also counts how the atoms share the space.", "Our own script averages the atoms' charges, and gives any maximum of the density on a bond between two like atoms of a non-metal or metalloid to those atoms.", "The remaining notes are on the crystal's structure and ground state.", "r²SCAN+rVV10 can give a metal moments that are too large, or that the real one lacks, and can choose the wrong order."], "caution": "Some of these results are doubtful; see the notes after them.", "values": {"mean_charges_e": null}, "structure": {"cell": {"a": 14.619, "b": 7.992, "c": 8.134, "beta": 89.21}, "sites": [["Sr", "4i", 0.1961, 0, 0.8919], ["Sr", "4i", 0.2956, 0, 0.3947], ["Sr", "8j", 0.042, 0.2473, 0.2434], ["Rh", "2a", 0, 0, 0], ["Ag", "4i", 0.0935, 0, 0.5488]], "relaxed_in": "r²SCAN+rVV10", "starting_structure": "a calculated one from the Alexandria database"}, "ground_state": {"method": "r²SCAN+rVV10", "program": "our DFT code", "energy_above_hull_meV_per_atom": 68, "magnetic_order": "ferromagnetic", "kind_of_order_is_decided_in_this_method": false}, "notes_on_the_results": {"notes": ["A run for this analysis departs from the ground state's: a moment differs by 0.76 μB. So one of the two isn't converged, or they are in different states. For that reason its figures, which follow, don't count as the crystal's values.", "Bader charges, in e, as each element's mean: Sr +0.75, Rh −2.57 and Ag −1.71.", "Where an element's atoms differ, their charges by site are: Sr1 +0.83, Sr2 +0.66 and Sr3 +0.75.", "The atoms' regions have mean volumes, in Å³, of: Sr 39.9, Rh 54.8 and Ag 50.4.", "The remaining notes are on the crystal's structure and ground state.", "The magnetic order is undecided, since no order with opposed spins was tried."]}, "run_times": {"this_property": ["Our DFT code, r²SCAN+rVV10 single point with Bader charges, 2 runs (11 atoms, 200 k-points, spin-polarised): 3.0 to 4.4 min each on 16 vCPUs (AMD EPYC)."]}}